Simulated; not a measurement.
{"formula": "Cs2TlYbF6", "space_group": "Fm-3m", "property": "effective masses", "method": {"name": "r²SCAN without spin–orbit coupling or phonons, as the bare bands' conductivity masses, averaged over each edge's carriers at 300 K", "program": "The DFT code and BoltzTraP2 26.3.1"}, "notes": ["The distance to the next band is the least at one k-point, among the states within 0.1 eV of the edge.", "The masses are averaged over magnetic domains.", "A density-of-states mass is that of one band with both spins which would hold as many carriers.", "Spin–orbit coupling on its heavy atoms can change the masses markedly.", "The moments are held in their order, which a real crystal may have lost at 300 K. Another order, even of nearly the same energy, can halve or double a heavy mass.", "The remaining notes are on the crystal's structure and ground state.", "r²SCAN binds trivalent Yb too weakly, by about 0.6 eV for each Yb atom beyond its usual error, and divalent YbCl₂ by 0.4, in our tests against measurement. It also puts Yb's filled 4f levels too high, which narrows the gap of a compound of divalent Yb or closes it.", "Beside the open 4f shell of trivalent Ce, Eu or Yb, the gap in r²SCAN usually opens at the 4f levels, and was 4 to 8 times too narrow in our tests on five oxides.", "With spin–orbit coupling a gap in r²SCAN is usually too narrow, so it needn't be nearer the real one than the gap without.", "r²SCAN can choose the wrong magnetic order, or give one to a crystal that really has none."], "caution": "Some of these results are doubtful; see the notes after them.", "structure": {"cell": {"a": 9.581}, "sites": [["Cs", "8c", 0.25, 0.25, 0.25], ["Tl", "4a", 0, 0, 0], ["Yb", "4b", 0.5, 0.5, 0.5], ["F", "24e", 0.2772, 0, 0]], "relaxed_in": "r²SCAN", "starting_structure": "a guess, made by putting other elements into another crystal's structure, and relaxing or resizing it with learned potentials"}, "values": {"electron_mass_mₑ": 41, "electron_density_of_states_mass_mₑ": 17, "effective_density_of_conduction_states_at_300_K_per_cm3": 1.8e+21, "conduction_bottom_at": "X", "distance_to_the_next_conduction_band_of_its_spin_eV": 3.92, "distance_to_the_conduction_bottom_of_the_other_spin_eV": 3.94, "hole_mass_mₑ": 2.6, "hole_density_of_states_mass_mₑ": 2.9, "effective_density_of_valence_states_at_300_K_per_cm3": 1.2e+20, "valence_top_at": "L", "distance_to_the_next_valence_band_of_its_spin_eV": 0.12, "distance_to_the_valence_top_of_the_other_spin_eV": 0.29}, "ground_state": {"method": "r²SCAN", "program": "dft", "energy_above_hull_meV_per_atom": 9, "magnetic_order": "ferromagnetic", "kind_of_order_is_decided_in_this_method": false}, "notes_on_the_results": {"notes": ["The gap of these bands, 0.98 eV, is well under HSE06's, 4.61, so their edges may be other states than the real ones, or have other shapes.", "The remaining notes are on the crystal's structure and ground state.", "The magnetic order is undecided, since the lowest states are too close to rank with confidence.", "A distortion to a lower symmetry strains the crystal by up to 0.4% and shifts atoms by up to 0.04 Å, which is averaged out in the structure that is given."], "on_the_method": {"known_error": "We have no test on magnets or on bands as narrow as its electrons', whose masses depend strongly on the functional, and whose real carriers often hop as small polarons."}}, "run_times": {"this_property": ["r²SCAN single point with band energies, 5 runs (10 atoms, 6×6×6 k-mesh, spin-polarised): from 11 s (bands at 32 k-points) to 29 s (bands at 320 k-points) on 16 vCPUs (Intel Xeon), summing to 94 s.", "BoltzTraP2, band interpolation and Boltzmann transport (10 atoms, 5 bands, 241 irreducible k-points): 4 s on 4 vCPUs (AMD EPYC).", "Together these used 25 vCPU-minutes."]}}